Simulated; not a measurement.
{"defect": "a dangling bond on Si, backed by one Ge, one O and one Si", "passivant": "P in place of the Si", "place": "0.7 Å into the Si₀.₅Ge₀.₅ from interface 2, strained Si₀.₅Ge₀.₅(001) under SiO₂", "stack": "SiO₂ on strained Si₀.₅Ge₀.₅(001)", "series": ["one dangling bond's passivants (at H111, a dangling bond on Si, backed by one Ge, one O and one Si) in a stack of SiO₂ on strained Si₀.₅Ge₀.₅(001), by the passivant", "P in place of the Si on the dangling bonds in a stack of SiO₂ on strained Si₀.₅Ge₀.₅(001)", "P in place of the X (X is the site's own atom), at the dangling bond that H111 leaves in a stack of SiO₂ on Si(001) (model 3), and in stacks of the same bonding, by the channel's share of Ge"], "model": "The clean cell has 208 atoms and is 10.9 × 10.9 Å in the plane. It repeats 18 Å of Si₀.₅Ge₀.₅ and 12 Å of amorphous SiO₂, with no vacuum. In the plane the Si₀.₅Ge₀.₅ has r²SCAN's lattice constant of Si (a = 5.444 Å). The alloy is ordered, but its atoms that bond to the film's anions are all Si, and so are those that bear H. Its band edges are those of a 16-atom cell, which in r²SCAN lay within 0.06 eV (about 10% of the gap) of the mean of six random 64-atom ones. The film is one small, fully bonded network of about 2.2 g/cm³, which stands in for the glass. The channel's atoms with one, two and three bonds to O number 2, 5 and 2 at interface 1, and 2, 5 and 0 at interface 2. The cell has the bonds of a model of SiO₂ on Si(001). That is one of 48 networks that were annealed by switching bonds under a model of springs, with six H atoms on chosen sorts of site. The learned potential PET-MAD relaxed the lowest, and r²SCAN chose among eight for a low energy, a clean gap, a small field in the channel and a usual density. The cell was aged until 47 anneals and pushes with PET-MAD proposed nothing that r²SCAN put 0.01 eV lower. r²SCAN then relaxed its atoms and its period. A real interface has many local structures, and this is only one. The disorder of so small a cell leaves a built-in field of about 0.5 V/nm in the film, in HSE06, which shifts its levels with depth.", "method": "Plane-wave PAW DFT in our DFT code, with waves that fade out about a cutoff of 510 eV and end at 561, the one k-point (¼, ¼, ¼) and 0.01 eV of Gaussian smearing. The meta-GGA r²SCAN and the screened hybrid HSE06 each relaxed all the atoms, at a fixed lattice. The learned potential PET-MAD, which knows no charge, relaxed 11 starts of the bare defect and 15 with the passivant, and proposed their forms. Rough neutral single points, and then the relaxed states' orbitals, suggested which charges could be stable with the Fermi level between about -1.6 and 2.5 eV on HSE06's scale below. No charge past ±4 was tried, nor past ±2 in a cell that differs from the clean one only by an O atom or an added H. r²SCAN relaxed the likeliest forms, and any that were built by rule, with the charge +1, 0 or −1 when bare and 0, −1 or −2 with the passivant. HSE06 relaxed the lowest of them, and further starts. Each charge's lowest state was then solved again with a free spin and a search for lower electronic states. A charge counts only if it stays at the defect, and its periodic images are removed by this study's own solution of Komsa and Pasquarello's model for layered dielectrics. The single points are only of the charges that HSE06 holds. So small a cell can't show a shallow level. A layer's band edges are calculated apart, in the same functional on a k-mesh, and lined up by the potential at its inner atoms. They are the bulk material's, and lack a thin layer's confinement, though a monolayer's are those of the lone sheet. A crystal's have r²SCAN's shift from spin–orbit coupling, which nothing else has, and a glass's lie in the tails of its bands. No energy has vibrations or temperature.", "known_errors": "Against 10 measured activation energies of H₂'s reaction with dangling bonds and of the H's loss, with zero-point terms, HSE06 was 0.35 eV off on average (16% of their size). That missed our marks, but beat predicting no change between like cases. The others' mean misses were: HISS 0.36 eV (17%), r²SCAN 0.39 eV (18%). At the Si and Ge of a channel, its barriers counted from H₂ in the gas were on average 0.33 eV too low (21%), and its energies to free an H atom 0.48 eV too high (18%). Some of the measured barriers count from H₂ dissolved in the oxide, which could move that first error by 0.1 eV (6%) either way. Those are all in Si, SiGe, SiC or SiO₂, and no other material's, passivant's or step's energy was checked. r²SCAN's anharmonic X–H stretches were on average 2.6% from 12 measured ones, some of them on free surfaces. That failed our check, as it did no better between like cases than predicting no change. Against 10 measured levels of dangling bonds at Si and SiC under SiO₂, HSE06 was 0.58 eV off on average (28% of the gap). That failed our check, as it did no better between like cases than predicting no change. On Si its +1/0 levels were on average 0.31 eV too low (28%), and its 0/−1 levels 0.13 eV too high (12%). On SiC those of a C adatom over a second-layer C, which may not be the measured centre, were 2.01 eV too high (62%). Against 46 measured levels of main-group defects in bulk crystals, placed in the middle of such stacks' channels, HSE06 gave a value for 43, and was 0.13 eV off on average (7% of the gap). That missed our marks, but beat predicting no change between like cases. Against 24 measured levels of transition metals placed likewise, HSE06 was 0.18 eV off on average (13% of the gap). That passed our check. Against 9 measured levels in insulators, which are less surely assigned, HSE06 gave a value for 7, and was 0.54 eV off on average (8% of the insulator's calculated gap), mostly too low. That missed our marks, but beat predicting no change between like cases. Against 36 measured valence offsets at insulators, HSE06 was 0.73 eV off on average (36% of their size), mostly too low. That missed our marks, but beat predicting no change between like cases. HSE06's isotropic hyperfine couplings were a median of 22% from 9 measured ones. That missed our marks, but beat predicting no change between like cases. This stack's HSE06 barrier for electrons from Si₀.₅Ge₀.₅ into amorphous SiO₂, as a mean over its interfaces, is 0.70 eV (23%) under one laboratory's measurement. A 4×4 k-mesh moved r²SCAN's formation energies of seven defects by up to 0.03 eV (about 1%) in a stack on Si that is 12 Å wide, and a Si vacancy's by 0.18 eV (about 5%) in one of 11 Å. The search for forms had one round unless the method says two, and it can miss a lower one, above all in a glass. After one round, a harder search put some charge over 0.1 eV lower in r²SCAN in 18 of 70 random defects, by 0.55 eV on average (19% of those formation energies) and up to 1.3. After two, a third round did so in 8 of 50 others, by 0.47 eV on average (23% of those formation energies) and up to 1.0. A state with fewer than two unpaired electrons had our DFT code's light search for lower electronic states, and its standard one lowered none of 180 such states. In 139 defects, VASP's r²SCAN levels on the same structures differed by 0.02 eV on average (0.8% of the first layer's HSE06 gap). In 73 cases drawn at random, a wider search from another seed found a passivated form over 0.1 eV lower in r²SCAN for 21, by up to 3.44 eV (74% of its binding energy). In 69 cases, VASP's r²SCAN binding energy on the same structures differed by 0.03 eV on average (0.5%).", "notes": ["Bare: At a level outside the gap of Si₀.₅Ge₀.₅, one of the two charges would in time give its carrier to those bands. It stays at the defect here, since this thin cell's gap is wider or its own atoms hold it.", "With the passivant: Other charges were tried only in r²SCAN, which gave none that HSE06 took up. This cell can't show a shallow level."], "conventions": "Edges, levels and orbitals count from each functional's own valence edge of Si₀.₅Ge₀.₅, where that layer comes nearest to the bare defect. A built-in field makes that edge vary with depth, which moves any energy that changes the charge. A binding energy is what it takes to remove the passivant, and a reaction energy is negative where passivation gives energy off. A solid element has its r²SCAN structure, a dense k-mesh, and no spin unless it's Cr, Mn, Fe, Co or Ni. An energy at an edge or at mid-gap has the Fermi level there in Si₀.₅Ge₀.₅, and each defect in its lowest held charge. Atoms keep their numbers in the clean stack, added ones follow those, and z runs across the layers. Each near atom is at its periodic image nearest the defect, so a bond may cross the cell's edge. An IAO charge is an atom's charge in our DFT code's intrinsic atomic orbitals.", "band_edges_eV": {"HSE06": {"Si₀.₅Ge₀.₅": {"valence": 0.0, "conduction": 0.74}, "amorphous SiO₂": {"valence": -4.68, "conduction": 2.8}}, "HISS": {"Si₀.₅Ge₀.₅": {"valence": 0.0, "conduction": 0.98}, "amorphous SiO₂": {"valence": -5.21, "conduction": 3.33}}, "TASK": {"Si₀.₅Ge₀.₅": {"valence": 0.0, "conduction": 0.72}, "amorphous SiO₂": {"valence": -4.43, "conduction": 4.07}}, "r²SCAN": {"Si₀.₅Ge₀.₅": {"valence": 0.0, "conduction": 0.42}, "amorphous SiO₂": {"valence": -4.05, "conduction": 2.32}}, "G₀W₀ from HSE06, in the bulk crystal, on HSE06's scale, with no like correction to the defect's levels": {"known_error": "G₀W₀'s edges aren't shown to be better than the hybrids'. It has no vertex terms or vibrations, its gap of Si is 1.41 eV, or 26% over the 1.12 measured at room temperature, and a start from r²SCAN made seven crystals' gaps 6 to 15% narrower.", "Si₀.₅Ge₀.₅": {"valence": -0.55, "conduction": 0.43}}}, "reaction_energy_at_mid-gap_eV": {"exchanging atoms with black P and Si": {"HSE06": -0.25, "HISS": -0.17, "r²SCAN": -0.17}}, "effect on the gap of Si₀.₅Ge₀.₅": {"bare, it has a deep level in the gap; with the passivant, it is neutral across the gap": ["HSE06", "HISS"], "bare, it is neutral across the gap; with the passivant, it is neutral across the gap": ["r²SCAN"]}, "lowest_held_charges_as_the_Fermi_level_rises_through_that_gap": {"bare": {"HSE06": ["+1", "0"], "HISS": ["+1", "0"], "TASK": ["0"], "r²SCAN": ["0"]}, "passivated": {"HSE06": ["0"], "HISS": ["0"], "r²SCAN": ["0"]}}, "charge_transition_levels_eV": {"bare": {"+1/0": {"HSE06": 0.11, "HISS": 0.21, "TASK": -0.09, "r²SCAN": -0.12}, "0/−1": {"HSE06": 0.86, "HISS": 1.21, "TASK": 0.89, "r²SCAN": 0.64}}, "passivated": "No deep level was found."}, "agreement_of_the_functionals": {"all_give_the_reaction_with_the_elements_one_sign": true, "all_give_one_effect_on_the_gap": false}, "bare_at_mid-gap_in_HSE06": [{"charge": "0", "net_spin_moment_mu_B": 1, "atoms": [{"atom": "Si1", "bonds_angstrom": {"O154": 1.634, "Si10": 2.318, "Ge9": 2.366}, "bond_angles_degrees": [108.7, 110.7, 115.5], "iao_charge": 0.57, "iao_charge_in_the_clean_stack": 0.71}], "largest_move_of_a_host_atom_angstrom": {"within 5 Å": 0.4, "beyond": 0.08}, "hirshfeld_spins": {"Si1": 0.53}, "hyperfine_couplings_MHz": [{"atom": "Si1", "isotope": "Si-29", "isotropic": -521.4, "principal_values": [-650.7, -459.2, -454.2]}, {"atom": "O187", "isotope": "O-17", "isotropic": -45.3, "principal_values": [-54.1, -40.9, -40.8]}, {"atom": "O154", "isotope": "O-17", "isotropic": -23.2, "principal_values": [-43.7, -13.4, -12.5]}, {"atom": "Si10", "isotope": "Si-29", "isotropic": -32.4, "principal_values": [-43.0, -28.7, -25.5]}], "localised_orbitals": [{"eV": -0.3, "spin": "up", "filling": 1.0, "share_on_the_near_atoms": 0.79, "largest_shares": {"Si1": 0.39, "Ge9": 0.07, "Si10": 0.07, "O154": 0.06}}], "included_correction_for_periodic_images_eV": 0.0}], "passivated_in_HSE06": [{"charge": "0", "net_spin_moment_mu_B": 0, "atoms": [{"atom": "P209", "bonds_angstrom": {"O154": 1.648, "Si10": 2.304, "Ge9": 2.372}, "bond_angles_degrees": [99.7, 101.4, 102.9], "iao_charge": 0.38}], "new_bonds_angstrom": {"Ge9–P209": 2.37, "Si10–P209": 2.3, "O154–P209": 1.65}, "largest_move_of_a_host_atom_angstrom": {"within 5 Å": 0.14, "beyond": 0.09}, "included_correction_for_periodic_images_eV": 0.0, "near_atoms_angstrom": {"P209": [0.0, 0.0, 0.0], "O154": [-1.09, -1.09, -0.59], "Si10": [1.22, -1.31, 1.45], "Ge9": [-1.28, 1.23, 1.57], "O187": [2.27, 1.71, -0.92], "Si129": [-1.86, -1.54, -1.95], "O178": [1.02, 1.16, -3.19], "O189": [-2.54, -0.24, -2.67], "O156": [-2.01, 2.97, -0.96], "Si4": [2.41, -2.88, 0.1], "Si133": [2.46, 1.37, -2.49], "Si6": [-2.89, 2.42, 0.29], "O199": [-0.88, -2.33, -2.96], "Ge18": [2.69, 0.06, 2.79], "O161": [3.03, -2.14, -1.22], "Si19": [-0.02, -2.66, 2.9], "Si17": [0.05, 2.75, 2.84]}}], "charges_tried_and_not_held_with_the_passivant": {"r²SCAN": {"−1": "an electron lay in the stack's own empty states, wholly or in part", "−2": "an electron lay in the stack's own empty states, wholly or in part"}}, "run_times": ["r²SCAN relaxation in our DFT code, 12 runs (207 to 208 atoms): 57 to 422 s each on 16 vCPUs (AMD EPYC, Intel Xeon).", "search of the defect's forms with the learned potential PET-MAD, 2 runs (207 atoms): 177 to 198 s each on 16 vCPUs (AMD EPYC).", "r²SCAN single point with a search for lower states in our DFT code, 4 runs (207 to 208 atoms): 113 to 187 s each on 16 vCPUs (AMD EPYC, Intel Xeon).", "r²SCAN rough single points on the proposed forms in our DFT code, 4 runs (207 atoms): 24 to 95 s each on 16 vCPUs (AMD EPYC, Intel Xeon).", "HSE06 relaxation in our DFT code (208 atoms): 292 s on 16 vCPUs (AMD EPYC).", "HSE06 single point with a search for lower states in our DFT code, 4 runs (207 to 208 atoms): 31 to 36 s each on one H200.", "HSE06 relaxation in our DFT code, 3 runs (207 atoms): 15 to 24 s each on one H200.", "HISS single point with a search for lower states in our DFT code, 3 runs (207 atoms): 49 to 57 s each on one H200.", "HISS single point with a search for lower states in our DFT code, 2 runs (207 to 208 atoms): 53 to 64 s each on one H100.", "TASK single point with a search for lower states in our DFT code, 4 runs (207 to 208 atoms): 99 to 264 s each on 16 vCPUs (AMD EPYC, Intel Xeon).", "r²SCAN relaxation in our DFT code, 6 runs (207 atoms): 11 to 17 s each on one H100.", "r²SCAN single point with a search for lower states in our DFT code (207 atoms): 11 s on one H100.", "HSE06 relaxation in our DFT code (207 atoms): 22 s on one H100.", "HSE06 single point with a search for lower states in our DFT code (207 atoms): 34 s on one H100."]}